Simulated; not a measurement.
{"formula": "Li", "space_group": "Im-3m", "property": "relaxed structure and ground state", "method": {"name": "BLYP", "program": "dft", "in_general": "The crystal is relaxed with density functional theory in a plane-wave PAW code, using BLYP, a GGA functional, with spin. DFT starts from a learned potential's guess (PET-MAD or PET-OMat) where that lies near the starting structure, and from the starting structure too where the guess goes far. A few collinear magnetic orders are tried wherever a moment survives, and the relaxation keeps the starting symmetry unless such an order lowers it. All this is at 0 K, for perfectly ordered crystals, without zero-point energy, spin–orbit coupling, a Hubbard U or long-range dispersion forces."}, "values": {"volume_Å3_per_atom": 20.04, "density_g_per_cm3": 0.57, "formation_energy_eV_per_atom": 0.0, "band_gap_eV": 0.0, "magnetic_order": "none"}, "structure": {"cell": {"a": 3.422}, "sites": [["Li", "2a", 0, 0, 0]], "relaxed_in": "BLYP", "starting_structure": "a measured one from the Crystallography Open Database", "before_relaxation": {"space_group": "Im-3m", "cell": {"a": 3.509}, "sites": [["Li", "2a", 0, 0, 0]]}}, "measured": ["Measured at 293 K: a = 3.509 Å (Covington and Montgomery, The Journal of Chemical Physics, 1957; COD 9012448). The relaxed volume is 7.3% smaller."], "notes_on_the_results": {"notes": ["Relaxed Li: space group Im-3m, 1 atom in the primitive cell, 20.04 Å³ per atom, 0.57 g/cm³", "Neighbours: Li has 14 Li (8 at 2.96 and 6 at 3.42 Å).", "Formation energy: 0.000 eV per atom, from bcc Li (space group Im-3m).", "Magnetism: no moments survive from a start with parallel spins.", "Band gap (BLYP): none, so it is a metal. The density of states at the Fermi level, averaged over about 0.1 eV, is 0.48 per eV per atom."]}, "run_times": {"this_calculation": ["BLYP single point (1 atom, 8×8×8 k-mesh, spin-polarised): 1 s on 4 vCPUs (AMD EPYC).", "BLYP relaxation, 2 runs (1 atom): 2 s (16×16×16 k-mesh, 6 steps) and 2 s (22×22×22 k-mesh, 3 steps) on 4 vCPUs (AMD EPYC).", "BLYP single point with band energies (1 atom, 13×13×13 k-mesh, bands at 331 k-points): 1 s on 4 vCPUs (AMD EPYC).", "Together these used 24 vCPU-seconds."]}}